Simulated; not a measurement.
{"formula": "RbDy2Ag3Te5", "space_group": "Cmcm", "property": "relaxed structure and formation energy", "method": {"name": "r²SCAN+rVV10", "program": "our DFT code"}, "notes": ["A learned potential took the relaxation's first steps, and DFT finished it. No distortion of lower symmetry was looked for, except any that an order of spins or orbitals brings, so the crystal may be unstable against one.", "The values with spin–orbit coupling rest on a further run, with no atom moved. All the others leave it out. In our tests on six compounds, our DFT code and VASP differed by 0.01 eV per atom on average in the coupling's effect on the formation energy.", "The hull is built from a list of measured and predicted phases of these elements, in the same method. Most of those were relaxed by a learned potential and then loosely by DFT, which in a few left the potential's cell as it was.", "A label such as Ag1 counts that element's sites, in the structure's order.", "The formation energy is relative to bcc Rb, fcc Ag, hcp Dy (taken without spin, though weak 5d moments would lower that metal by about 20 meV per atom in r²SCAN with 4f frozen) and trigonal Te.", "Our list of phases has no other structure of this formula, so none was compared.", "Dy is calculated as trivalent, with its 4f electrons held in the core, so their moment and levels are left out. Its PAW file is pslibrary's, regenerated with an added f projector that was set by agreement with VASP.", "Holding 4f in the core leaves false steps in formation energy from one lanthanide to the next. The energy above the hull mostly cancels these steps. A frozen 4f shell overstates the lanthanides' contraction. In our r²SCAN tests against measured cells, insulators' volumes were typically 2% too large with Pr or Nd and 1 to 2% too small with Dy to Tm, against 0.5% too large with Y, La or Lu.", "r²SCAN+rVV10 puts Cu's and Ag's filled d levels too high, so such a compound's gap is typically 0.6 to 1.1 eV too narrow, and can close.", "With spin–orbit coupling a gap in r²SCAN+rVV10 is usually too narrow, so it needn't be nearer the real one than the gap without.", "Its values with spin–orbit coupling are our DFT code's without it, plus the changes that VASP finds in r²SCAN, since our DFT code can't add it with our PAW files that hold 4f electrons in the core."], "values": {"formation_energy_eV_per_atom": -1.03, "energy_above_hull_meV_per_atom": 0, "band_gap_eV": 1.2, "gap_is_direct": false, "least_direct_gap_eV": 1.33, "density_g_per_cm3": 6.9, "volume_Å3_per_atom": 30.03, "magnetic_order_without_4f_moments": "none", "formation_energy_with_spin_orbit_eV_per_atom": -1.018, "band_gap_with_spin_orbit_eV": 1.02, "least_direct_gap_with_spin_orbit_eV": 1.15, "dimensions_of_bonding": 3, "is_polar": false, "nearest_neighbours_Å": {"Ag–Te": 2.75, "Dy–Te": 3.07, "Rb–Te": 3.66}, "neighbours": {"Rb": "8 Te (2 at 3.66, 4 at 3.74 and 2 at 3.77 Å)", "Ag1": "4 Te (2 at 2.75 and 2 at 2.85 Å) and 4 Dy at 3.65 Å [AgTe₄ tetrahedron]", "Ag2": "4 Te (2 at 2.80, 1 at 2.82 and 1 at 2.88 Å), 1 Ag at 2.89 Å and 2 Dy at 3.64 Å [AgTe₄ tetrahedron, angles 105 to 119°]", "Dy": "6 Te (2 at 3.07, 2 at 3.11 and 2 at 3.13 Å) and 4 Ag (2 at 3.64 and 2 at 3.65 Å) [DyTe₆ octahedron, angles 82 to 96°]", "Te1": "2 Ag at 2.75 Å (110° apart), 2 Dy at 3.07 Å and 2 Rb at 3.66 Å", "Te2": "2 Ag at 2.80 Å, 3 Dy (1 at 3.07 and 2 at 3.13 Å) and 1 Rb at 3.77 Å", "Te3": "3 Ag (1 at 2.82, 1 at 2.85 and 1 at 2.88 Å), 2 Dy at 3.11 Å and 2 Rb at 3.74 Å"}, "lowest_mixture_of_other_formulas": [{"formula": "DyAgTe2", "space_group": "P-42_1m", "share_of_atoms": 0.364, "formation_energy_eV_per_atom": -1.078, "structure_is_from": "the Materials Project"}, {"formula": "RbDyTe2", "space_group": "R-3m", "share_of_atoms": 0.364, "formation_energy_eV_per_atom": -1.65, "structure_is_by_analogy": true}, {"formula": "Ag2Te", "space_group": "P2_1/c", "share_of_atoms": 0.273, "formation_energy_eV_per_atom": -0.081, "structure_is_from": "the Materials Project"}], "energy_above_that_mixture_meV_per_atom": -16}, "measured": ["Measured at an unlisted temperature: a = 4.532 Å, b = 16.102 Å and c = 18.324 Å (Meng et al., Inorganic Chemistry, 2014; COD 4340032). The relaxed volume is 1.2% smaller. In the measured cell, the relaxed fractional coordinates put every atom within 0.05 Å of its measured place.", "Measured: volume 30.39 Å³/atom (293 K, diffraction)."], "structure": {"cell": {"a": 4.519, "b": 15.975, "c": 18.305}, "sites": [["Rb", "4c", 0, 0.0563, 0.25], ["Ag", "4c", 0, 0.3351, 0.25], ["Ag", "8f", 0, 0.416, 0.5296], ["Dy", "8f", 0, 0.1912, 0.5949], ["Te", "4c", 0, 0.7364, 0.25], ["Te", "8f", 0, 0.1754, 0.0724], ["Te", "8f", 0, 0.4388, 0.1232]], "relaxed_in": "r²SCAN+rVV10", "before_relaxation": {"source": "a measured one from the Crystallography Open Database", "space_group": "Cmcm", "cell": {"a": 4.532, "b": 16.102, "c": 18.324}, "sites": [["Rb", "4c", 0, 0.0575, 0.25], ["Ag", "4c", 0, 0.3366, 0.25], ["Ag", "8f", 0, 0.416, 0.5322], ["Dy", "8f", 0, 0.1912, 0.5948], ["Te", "4c", 0, 0.7386, 0.25], ["Te", "8f", 0, 0.1763, 0.0724], ["Te", "8f", 0, 0.4377, 0.1217]]}}, "notes_on_the_results": {"notes": ["Through its 4 Te, Ag1 shares edges with 4 Dy, and corners with 6 Ag (Ag–Te–Ag 110 to 162°). Through its 4 Te, Ag2 shares edges with 1 Ag and 3 Dy, and corners with 4 Ag (Ag–Te–Ag 107 to 162°) and 4 Dy. Through its 6 Te, Dy shares edges with 5 Ag and 4 Dy, and corners with 4 Ag and 1 Dy (Dy–Te–Dy 136°). That count leaves out Rb.", "The relaxed crystal is itself among the listed phases, one from the Materials Project, and the Materials Project or the COD lists a sample in its space group.", "No moments survive from a start with parallel spins.", "The band gap is indirect, from Γ to the zone-boundary point k = (0, 1, 0). The least direct gap lies at Γ. Here k is in the reciprocal axes of the conventional cell.", "In VASP's r²SCAN, the gap with spin–orbit coupling is 1.06 eV, against 1.24 eV without it. Its band edges weren't searched for again with spin–orbit coupling, so its gap with that may be too wide."], "on_the_method": {"known_error": "On compounds with a large volume per atom in our tests, it missed measured formation enthalpies by 0.06 eV per atom and volumes by 1.7% on average. Its competing phases and elements may have used any of our builds. Put on one zero, their energies agreed within 0.13 meV per atom in nine of ten, but about one magnetic run in fifty ended in another state."}}, "run_times": {"relaxation_and_ground_state": ["The learned potential PET-OMat, first guess at the structure, which DFT may not use (22 atoms): 12 s on 4 vCPUs (Intel Xeon).", "Our DFT code, r²SCAN+rVV10 single point, 2 runs (22 atoms): 20 s (54 k-points) and 21 s (20 k-points, spin-polarised) on 16 vCPUs (AMD EPYC).", "Our DFT code, r²SCAN+rVV10 relaxation (22 atoms, 20 k-points, 5 steps): 18 s on 16 vCPUs (AMD EPYC).", "Our DFT code, r²SCAN+rVV10 single point with band energies, 2 runs (22 atoms, 20 k-points): 12 s (bands at 8 k-points) and 20 s (bands at 29 k-points) on 16 vCPUs (AMD EPYC)."]}}